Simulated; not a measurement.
{"formula": "Tl2WOCl5", "space_group": "I4mm", "property": "electric field gradients and quadrupole couplings", "method": {"name": "r²SCAN+U+rVV10 (U = 3 eV on W)", "program": "dft", "known_error": "In our tests on 74 crystals, none a known magnet or with a U, 83 quadrupole couplings lay typically 10% from the measured ones, but small ones can be far off, and in four salts with nearly degenerate d orbitals Fe's Mössbauer splittings were mostly 1.6 to 3 times too large."}, "notes": ["The gradients are for atoms at rest. Vzz is the tensor's principal value of largest size. A coupling is the size of eQVzz/h, for the isotope's tabulated quadrupole moment Q (Stone, IAEA, INDC(NDS)-0833, 2021). A site's number counts its element's sites in the structure's order.", "Spin–orbit coupling is left out, which can move the gradients at and beside Tl and W. In our tests it moved some heavy elements' by next to nothing, and Bi's in Bi₂Se₃ by over half.", "We haven't compared a gradient at Tl and W with measurement, so the known error doesn't cover it.", "The gradients are those of the magnetic state, whose order, uneven filling of the orbitals or slight distortion can give a site a gradient or an asymmetry that the structure's symmetry forbids. Where it makes a site's atoms differ, the largest is given. An NQR line leaves out the hyperfine field of that order, which would split it.", "The remaining notes are on the crystal's structure and ground state.", "The magnetic orders were compared without spin–orbit coupling, which is strong on W, and can change which is lowest.", "r²SCAN+U+rVV10 can choose the wrong magnetic order, or give one to a crystal that really has none.", "A U can give moments to a compound with one d electron that really has none, as it does the metal SrVO₃, and VO₂, whose ions really pair."], "caution": "The crystal's structure or ground state is in some doubt; see the notes after the results.", "structure": {"cell": {"a": 6.907, "c": 9.437}, "sites": [["Tl", "4b", 0, 0.5, 0], ["W", "2a", 0, 0, 0.2301], ["O", "2a", 0, 0, 0.0493], ["Cl", "2a", 0, 0, 0.4977], ["Cl", "8c", 0.2447, 0.2447, 0.2551]], "relaxed_in": "r²SCAN+U+rVV10 (U = 3 eV on W)", "starting_structure": "a calculated one from the Alexandria database"}, "values": {"sites": {"Tl": {"Vzz_1e21_V_per_m2": 5.18, "asymmetry": 0.13}, "W": {"Vzz_1e21_V_per_m2": -13.7, "asymmetry": 0.0}, "O": {"Vzz_1e21_V_per_m2": -5.82, "asymmetry": 0.0, "isotope": "17O", "quadrupole_coupling_size_MHz": 3.61, "highest_NQR_line_MHz": 1.08}, "Cl1": {"Vzz_1e21_V_per_m2": 5.07, "asymmetry": 0.0, "Vzz_axis": "along c (towards a neighbouring W)", "isotope": "35Cl", "quadrupole_coupling_size_MHz": 10.0, "highest_NQR_line_MHz": 5.01}, "Cl2": {"Vzz_1e21_V_per_m2": 11.9, "asymmetry": 0.06, "Vzz_axis": "towards a neighbouring W", "isotope": "35Cl", "quadrupole_coupling_size_MHz": 23.5, "highest_NQR_line_MHz": 11.7}}}, "ground_state": {"method": "r²SCAN+U+rVV10", "program": "dft", "energy_above_hull_meV_per_atom": 14, "magnetic_order": "antiferromagnetic"}, "notes_on_the_results": {"notes": ["By Löwdin's projections, Cl1's p orbital along the axis of Vzz holds 1.79 electrons, and the two across it 1.85 each on average; Cl2's p orbital along the axis of Vzz holds 1.67 electrons, and the two across it 1.85 each on average. These counts move charge from anions to cations, so they compare only between sites with like neighbours, and to about 0.03 electron. In our tests an imbalance of under 0.2 electron followed the gradient poorly.", "The remaining notes are on the crystal's structure and ground state.", "The electrons with a U may settle in several states, and this is the lowest that a search found in this cell.", "The gap in r²SCAN+U+rVV10 may be too narrow, but a U on Mo or W can also open a gap in a crystal that is really a metal."]}, "run_times": {"this_property": ["r²SCAN+U+rVV10 single point with electric field gradients (18 atoms, 96 k-points, spin-polarised): 51 s on 16 vCPUs (Intel Xeon).", "r²SCAN+U+rVV10 single point (18 atoms, 96 k-points, spin-polarised): 57 s on 16 vCPUs (Intel Xeon).", "Together these used 29 vCPU-minutes."]}}